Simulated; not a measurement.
{"formula": "Ga2AsP", "space_group": "P-4m2", "property": "point defect", "of": {"defect": "Mg on Ga's site"}, "method": {"name": "DD-RSH-CAM supercell at one k-point, with the atoms held where r²SCAN left them after a search in PBEsol, and corrected for its size", "program": "VASP 6.6.1, with our DFT code for the band gap and the permittivities, and pydefect 0.10.1 for the correction", "known_error": "Four deep acceptors' levels were 0.4 to 1.2 eV deeper than measured."}, "notes": ["Charges from +1 to −1 were calculated, in a supercell of 48 atoms whose images lie 10.4 Å apart. There, at one mean-value k-point, away from Γ, VASP relaxed seven defect structures with PBEsol, and then, with r²SCAN, the best at each charge that the defect held. A relaxation stops, often at its first step in the second functional, once it is predicted to gain under 4 meV more in the first or 8 meV in the second, and that gain is counted. One that runs out of steps may have up to 50 meV left. The size correction (after Kumagai and Oba) uses a static permittivity of 12.3.", "Only the nearest neighbours are listed, so longer bonds may be left out.", "The remaining notes are on the crystal's structure and ground state.", "The gap in r²SCAN is typically 20 to 30% too narrow, by our tests."], "caution": "Some of these results are doubtful; see the notes after them.", "values": {"host_band_gap_eV": 1.9, "stable_charges": [0, -1], "transition_levels": [{"charges": "0/-1", "above_valence_band_eV": null, "below_conduction_band_eV": null}]}, "structure": {"cell": {"a": 3.929, "c": 5.559}, "sites": [["Ga", "2g", 0, 0.5, 0.2585], ["As", "1a", 0, 0, 0], ["P", "1c", 0.5, 0.5, 0.5]], "relaxed_in": "r²SCAN", "starting_structure": "an ordered model of a disordered alloy, made by putting other elements into a structure from the Materials Project or the Crystallography Open Database and relaxing it with the learned potential PET-OMat"}, "ground_state": {"method": "r²SCAN", "program": "our DFT code", "energy_above_hull_meV_per_atom": 8, "magnetic_order": "none"}, "notes_on_the_results": {"notes": ["VASP then ran DD-RSH-CAM on three of the defect's structures and on the perfect cell, with the atoms held. Those are the states that were stable in r²SCAN or might become so, and the hybrid hasn't tested any other charge. The valence-band top is the perfect cell's highest level, moved by r²SCAN's step from its k-point to the true top, and the gap of 1.9 eV is DD-RSH-CAM's by our DFT code. DD-RSH-CAM's share of exact exchange falls from 100% at short range to 10% at long range, which is the inverse of the crystal's electronic permittivity, and is half way between at 0.4 Å.", "A carrier is widely spread in the hybrid. In so small a cell its exchange with itself and the size correction then make its level too deep, so that isn't settled. In our tests such acceptors came out 0.15 to 0.35 eV deeper than measured.", "As the Fermi level rises through the gap, the defect's charge goes from 0 to −1. (0/−1) isn't settled, and came out 0.09 eV above the valence-band top and 1.81 eV below the conduction-band bottom. No positive state was found to be stable in the gap.", "Counting from the valence-band top, the study from r²SCAN's energies, in HSE06's gap of 1.9 eV, has (0/−1) not settled.", "At a charge of −1, it has 2 P at 2.46 Å and 2 As at 2.51 Å, where Ga had 2 P at 2.38 Å and 2 As at 2.43 Å. At a charge of 0, with one unpaired electron and 66% of the atoms' spin on four As, it has 2 P at 2.45 Å and 2 As at 2.58 Å, where Ga had 2 P at 2.38 Å and 2 As at 2.43 Å.", "At a charge of 0 a carrier has a wide orbital, which in so small a cell gains up to 0.18 eV too much by exchange with itself, so it may be bound that much less.", "Another form of this crystal is 4 meV per atom lower, so this one may be unstable to a distortion that this supercell can't hold."]}, "run_times": {"this_property": ["Our DFT code, r²SCAN DFPT permittivity and Born charges with their ground state (4 atoms, 245 k-points, 1,183-point k-mesh for the density and further k-points of its own for the field's response): 43 s on 4 vCPUs (AMD EPYC).", "Our DFT code, RPA@r²SCAN dielectric matrix at one q-point with its ground state (4 atoms, 4 k-points, 770 empty bands, 150 eV screening cutoff): 8 s on 4 vCPUs (AMD EPYC).", "Our DFT code, DD-RSH-CAM single point (4 atoms, 108 k-points): 12 s on 16 vCPUs (AMD EPYC).", "Our DFT code, DD-RSH-CAM's screened stand-in single point with band energies (4 atoms, 108 k-points, bands at 1 k-point): 18 s on 16 vCPUs (AMD EPYC).", "Our DFT code, r²SCAN single point (4 atoms, 96 k-points): 5 s on 4 vCPUs (AMD EPYC).", "Our DFT code, HSE06 single point with band energies (4 atoms, 108 k-points, bands at 1 k-point): 13 s on 16 vCPUs (AMD EPYC).", "Our DFT code, r²SCAN single point with band energies (4 atoms, 216 k-points, bands at 4 k-points): 7 s on 4 vCPUs (AMD EPYC).", "Our DFT code, r²SCAN DFPT Γ-point phonons, permittivity and Born charges with their ground state (4 atoms, 245 k-points, 1,183-point k-mesh for the density and further k-points of its own for the field's response): 41 s on 4 vCPUs (AMD EPYC).", "pydefect, finite-size charge corrections, 11 runs: 2 to 3 s each on 4 vCPUs (AMD EPYC), summing to 23 s.", "Its runs, timed or not, include those on the perfect crystal, and the semilocal search for the defect's structures."]}}